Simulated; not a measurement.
{"formula": "HfPdGa", "space_group": "P-62m", "property": "Bader charges", "method": {"name": "r²SCAN, with Bader's analysis of the density", "program": "our DFT code", "known_error": "In our tests on over 100 crystals, our DFT code's and VASP's mean charges of an element differed by 0.01 e in the median, and by about 0.3 e at most, in perchlorates, where our DFT code's match a calculation with all the electrons."}, "notes": ["Sites are numbered by element in the order of the structure's list, and are given only where an element's atoms differ by 0.05 e or more.", "A Bader charge is not an oxidation state: in a salt it's usually smaller, and in an alloy it also counts how the atoms share the space.", "Our own script averages the atoms' charges, and gives any maximum of the density on a bond between two like atoms of a non-metal or metalloid to those atoms.", "Electrons between the atoms, as in an electride, count as an atom's unless the density has a maximum there.", "The values leave out spin–orbit coupling.", "The remaining notes are on the crystal's structure and ground state.", "A measured crystal that otherwise matches it is reported with a distortion to a lower symmetry, which the calculated one lacks."], "caution": "The crystal's structure or ground state is in some doubt; see the notes after the results.", "values": {"mean_charges_e": {"Hf": 1.71, "Pd": -1.53, "Ga": -0.18}, "charges_of_unlike_sites_e": {"Pd1": -1.25, "Pd2": -1.67}, "mean_basin_volumes_Å3": {"Hf": 14.0, "Pd": 21.0, "Ga": 16.2}}, "structure": {"cell": {"a": 7.158, "c": 3.462}, "sites": [["Hf", "3f", 0.3958, 0, 0], ["Pd", "1a", 0, 0, 0], ["Pd", "2d", "1/3", "2/3", 0.5], ["Ga", "3g", 0.732, 0, 0.5]], "relaxed_in": "r²SCAN", "starting_structure": "a calculated one from the Alexandria database"}, "ground_state": {"method": "r²SCAN", "program": "our DFT code", "energy_above_hull_meV_per_atom": 13, "magnetic_order": "none"}, "notes_on_the_results": {"notes": ["The remaining notes are on the crystal's structure and ground state.", "The crystal lies 13 meV per atom above another structure of this formula, one built by analogy with a form of HfPdGe, in space group P2_1/m.", "Another structure of this formula, a measured one (COD 8102958) in space group P-62c, lies 8 meV per atom below the crystal."]}, "run_times": {"this_property": ["Our DFT code, r²SCAN single point with Bader charges (9 atoms, 686 k-points): 78 s on 4 vCPUs (Intel Xeon)."]}}